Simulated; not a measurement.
{"formula": "RbK2InBr4", "space_group": "P2/m", "property": "band gap under pressure", "method": {"name": "r²SCAN+rVV10, from cells of slightly less and more volume with the shape and atoms relaxed, at 0 K", "program": "dft", "known_error": "In our tests of r²SCAN on nine mostly stiff crystals without moments, the gap's dE/d ln V was on average 1.0 eV from the measured one and its dE/dP 7 meV per GPa, though a soft crystal's error per GPa can be many times that."}, "notes": ["The remaining notes are on the crystal's structure and ground state.", "The gap of a halide in r²SCAN+rVV10 is typically 25 to 35% too narrow, by our tests."], "values": {"gap_slope_with_pressure_meV_per_GPa": -71.2, "gap_slope_with_log_volume_eV": 1.29, "least_direct_gap_slope_with_log_volume_eV": 1.19, "hydrostatic_bulk_modulus_GPa": 18.1}, "structure": {"cell": {"a": 8.073, "b": 4.672, "c": 8.165, "beta": 109.28}, "sites": [["Rb", "1a", 0, 0, 0], ["K", "1f", 0, 0.5, 0.5], ["K", "1g", 0.5, 0, 0.5], ["In", "1e", 0.5, 0.5, 0], ["Br", "2m", 0.2515, 0, 0.7423], ["Br", "2n", 0.258, 0.5, 0.2602]], "relaxed_in": "r²SCAN+rVV10", "starting_structure": "a calculated one from the Alexandria database"}, "ground_state": {"method": "r²SCAN+rVV10", "program": "dft", "energy_above_hull_meV_per_atom": 29, "band_gap_eV": 3.43, "magnetic_order": "none"}, "notes_on_the_results": {"notes": ["With 2% less and more volume (steps of 0.02 in ln V), and the shape and atoms relaxed, the pressure changes by +0.38 and −0.34 GPa, which is a bulk modulus of 18.1 GPa. Each 1% of volume changes a by 0.37%, b by 0.36% and c by 0.28%, and the angles too.", "The r²SCAN+rVV10 gap changes by −26 meV when squeezed and by +25 meV when stretched, so dE/d ln V is 1.29 eV and dE/dP is −71.2 meV per GPa.", "The least direct gap changes by −25 meV when squeezed and by +23 meV when stretched, so its dE/d ln V is 1.19 eV and its dE/dP is −66.0 meV per GPa."]}, "run_times": {"this_property": ["r²SCAN+rVV10 relaxation in a fixed cell, 7 runs (8 atoms, 140 k-points): from 5 s to 11 s (both of those: 2 steps) on 16 vCPUs, summing to 59 s.", "r²SCAN+rVV10 single point with band energies, 2 runs (8 atoms, 32 k-points, bands at 55 k-points): 7 s each on 4 vCPUs (AMD EPYC).", "r²SCAN+rVV10 single point with band energies (8 atoms, 32 k-points, bands at 57 k-points): 7 s on 16 vCPUs (Intel Xeon).", "Together these used 19 vCPU-minutes."]}}